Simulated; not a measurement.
{"formula": "Sr2PtGa4Sn2", "space_group": "I4/mmm", "property": "relaxed structure and formation energy", "method": {"name": "r²SCAN", "program": "dft", "known_error": "On alloys and other crystals with few anions or none in our tests, it missed measured formation enthalpies by 0.05 eV per atom and volumes by 1.5% on average. Its competing phases and elements may have used any of our builds. Put on one zero, their energies agreed within 0.13 meV per atom in nine of ten, but about one magnetic run in fifty ended in another state."}, "notes": ["A learned potential took the relaxation's first steps, and DFT finished it. No distortion of lower symmetry was looked for, except any that an order of spins or orbitals brings, so the crystal may be unstable against one.", "The values with spin–orbit coupling rest on a further run, with no atom moved. All the others leave it out.", "The hull is built from a list of measured and predicted phases of these elements, in the same method. Most of those were relaxed by a learned potential and then loosely by DFT, which in a few left the potential's cell as it was.", "In our tests the cohesive energies of 22 transition metals missed by 0.4 eV per atom on average, and a compound carries its elements' errors in proportion.", "The states at the Fermi level are averaged over about 0.1 eV.", "The formation energy is relative to fcc Sr (ferromagnetic in r²SCAN, unlike the real metal; the moments lower that metal by about 8 meV per Sr atom), fcc Pt, α-Ga and grey Sn.", "Our list of phases has no other structure of this formula, so none was compared.", "r²SCAN puts grey tin, the reference for Sn, about 0.1 eV per atom too far below white tin, the metal (against the real difference in Mehl et al., arXiv:2010.07168). So a metal's formation energy can be about 0.1 eV too high for each Sn atom, as our fit to measured intermetallics also finds, with a wide scatter. That changes its energy above the hull only where elemental Sn is a competing phase."], "caution": "Some of these results are doubtful; see the notes after them.", "structure": {"cell": {"a": 6.622, "c": 9.442}, "sites": [["Sr", "4d", 0, 0.5, 0.25], ["Pt", "2a", 0, 0, 0], ["Ga", "8h", 0.2777, 0.2777, 0], ["Sn", "4e", 0, 0, 0.2914]], "relaxed_in": "r²SCAN", "before_relaxation": {"source": "a calculated one from the Alexandria database", "space_group": "I4/mmm", "cell": {"a": 6.681, "c": 9.547}, "sites": [["Sr", "4d", 0, 0.5, 0.25], ["Pt", "2a", 0, 0, 0], ["Ga", "8h", 0.2767, 0.2767, 0], ["Sn", "4e", 0, 0, 0.2902]]}}, "values": {"formation_energy_eV_per_atom": -0.513, "energy_above_hull_meV_per_atom": 134, "cohesive_energy_eV_per_atom": 3.53, "band_gap_eV": 0.0, "states_at_fermi_level_per_eV_per_atom": 0.29, "unenhanced_sommerfeld_coefficient_mJ_per_K2_per_mol_of_atoms": 0.69, "density_g_per_cm3": 7.11, "volume_Å3_per_atom": 23.0, "magnetic_order": "none", "formation_energy_with_spin_orbit_eV_per_atom": -0.506, "band_gap_with_spin_orbit_eV": 0.0, "states_at_fermi_level_with_spin_orbit_per_eV_per_atom": 0.3, "dimensions_of_bonding": 3, "is_polar": false, "nearest_neighbours_Å": {"Pt–Ga": 2.6, "Pt–Sn": 2.75, "Sr–Sn": 3.33}, "neighbours": {"Sr": "4 Sn at 3.33 Å and 8 Ga at 3.33 Å [cuboctahedron]", "Pt": "4 Ga at 2.60 Å and 2 Sn at 2.75 Å", "Ga": "1 Pt at 2.60 Å, 2 Sn at 2.87 Å, 2 Ga at 2.94 Å and 4 Sr at 3.33 Å", "Sn": "1 Pt at 2.75 Å, 4 Ga at 2.87 Å and 4 Sr at 3.33 Å"}, "shortest_distances_of_other_pairs_Å": {"Sn–Sn": 3.94}, "lowest_mixture_of_other_formulas": [{"formula": "SrPtGa3", "space_group": "Cmcm", "share_of_atoms": 0.37, "formation_energy_eV_per_atom": -0.761, "structure_is_by_analogy": true}, {"formula": "SrSn2", "space_group": "P6_3mc", "share_of_atoms": 0.333, "formation_energy_eV_per_atom": -0.604, "structure_is_by_analogy": true}, {"formula": "SrPtGa6", "space_group": "P4/mmm", "share_of_atoms": 0.296, "formation_energy_eV_per_atom": -0.552, "structure_is_from": "OQMD"}], "energy_above_that_mixture_meV_per_atom": 134}, "notes_on_the_results": {"notes": ["In a separate calculation of its elastic constants at 0 K, a strain lowered the structure's energy, so it came out mechanically unstable. These values are for it undistorted.", "No moments survive from a start with parallel spins.", "Its electrons could fill whole bands, but these overlap the next by at least 1.51 eV."]}, "run_times": {"relaxation_and_ground_state": ["The learned potential PET-MAD, first guess at the structure, which DFT may not use (9 atoms): 9 s on 4 vCPUs (AMD EPYC).", "r²SCAN single point, 4 runs (9 atoms): from 5 s (75 k-points, spin-polarised) to 14 s (432 k-points) on 4 vCPUs (AMD EPYC), summing to 39 s.", "r²SCAN relaxation (9 atoms, 200 k-points, 5 steps): 11 s on 4 vCPUs (AMD EPYC).", "r²SCAN relaxation (9 atoms, 432 k-points, 5 steps): 11 s on 16 vCPUs (AMD EPYC).", "r²SCAN single point with band energies (9 atoms, 6×6×6 k-mesh, bands at 106 k-points): 10 s on 16 vCPUs (AMD EPYC).", "r²SCAN single point with density of states (9 atoms, 5×5×5 k-mesh, 10×10×10 k-mesh for the density of states): 21 s on 4 vCPUs (AMD EPYC).", "r²SCAN+SOC single point with density of states (9 atoms, 5×5×5 k-mesh, 10×10×10 k-mesh for the density of states): 27 s on 16 vCPUs (AMD EPYC).", "Together these used 18 vCPU-minutes."]}}